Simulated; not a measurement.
{"material": "amorphous Pr₂Zr₂O₇ on GaN", "family": "amorphous insulators on GaN and silicon carbide", "design": {"channel": "GaN", "host": "Zr", "guest": "Pr", "share": 0.5, "nitrogen": 0}, "what": "one cell of amorphous Pr₂Zr₂O₇", "formula": "Pr18Zr18O63", "method": "Quenched from the melt with the learned potential PET-MAD, which also gave the vibrations, and relaxed with its cell in r²SCAN (our DFT code). The gap with vibrations is from one snapshot, so its difference from the gap at rest is noisy. A gap is at Γ. It passes over one filled level for every 20 anions, and up to as many empty ones that are spread over fewer than ten atoms. The optical permittivity is from r²SCAN in VASP.", "check_against_measurements": {"summary": "Barriers for holes were compared with 18 photoemission values from three groups, mostly of simple oxides on GaN. A change of insulator within one group's values was 0.63 eV off, against 1.03 eV for predicting no change, but among the metal oxides alone it was hardly better than predicting no change. Barriers for electrons failed the same check (1.6 eV off, no better than no change), and oxynitrides, the interface's own dipole and the other properties are unchecked.", "properties": {"barrier for holes": {"bar": "missed, with an error in a change of 0.63 eV, where 0.5 was allowed and predicting no change gives 1.03", "least_change_taken_as_resolved": "0.65 eV"}}, "failed": {"barrier for electrons": "an error in a change of 1.63 eV, against a bar of 0.50 and 1.60 for predicting no change"}}, "known_limit": "Against 12 measured cases on GaN and SiC, ten of this method's conduction edges were within about 0.8 eV, as often high as low. MgO's was about 3 eV too low, and that of an oxide of Al and Ti 1.5 eV too high. So a change in the barrier for electrons between insulators was no better than predicting none. Where our DFT code holds a lanthanide's 4f shell in the core, it uses pslibrary's PAW files with an added f projector. That projector was set by agreement with VASP, so a repeat in VASP isn't wholly independent.", "caveats": ["The learned potential treated Pr as La. DFT has Pr with its 4f shell in the core, so the edges leave out any 4f levels.", "By our own rule, a cell is partly crystallised if its cations' strongest Bragg peak is over half a perfect crystal's. Glassy ones have 0.15 to 0.4 of it, and some lie between.", "The hybrid's gaps of these glasses can miss those of real films by about 2 eV either way. Silica's is 9.9 eV against a measured 8.9 (Afanas'ev and Stesmans, 2000), and MgO's barriers on GaN are 2.3 eV for holes and 0.1 for electrons, against a measured 1.2 and 2.8 (Supardan and colleagues, 2019)."], "quench_ps": 14.1, "partly_crystallised": false, "density_g_cm3": 6.041, "optical_permittivity_zz": 4.343, "gap_ev": {"r2scan": 4.238, "hse06": 5.241, "dielectric_dependent_pbe0": 5.819, "dielectric_dependent_pbe0_with_vibrations": 5.7}, "cations": {"Pr": {"anions_around": 7.556, "median_bond_angstrom": 2.486}, "Zr": {"anions_around": 6.111, "median_bond_angstrom": 2.098}}, "largest_force_left_ev_angstrom": 0.057, "structure_from_learned_potential": {"lattice_angstrom": [[11.309, 0.0, 0.0], [0.0, 11.309, 0.0], [0.0, 0.0, 11.309]], "sites_fractional": [["O", 0.1608, 0.8542, 0.8076], ["Pr", 0.3549, 0.7396, 0.4744], ["Pr", 0.6463, 0.8693, 0.0664], ["O", 0.4486, 0.2457, 0.9394], ["O", 0.0611, 0.737, 0.4526], ["O", 0.5978, 0.3012, 0.1474], ["O", 0.0155, 0.6635, 0.7006], ["Pr", 0.3149, 0.1094, 0.5181], ["O", 0.4416, 0.0516, 0.3741], ["O", 0.7223, 0.4689, 0.9515], ["Zr", 0.1086, 0.802, 0.6306], ["O", 0.1088, 0.444, 0.0202], ["O", 0.7377, 0.6163, 0.7772], ["O", 0.4296, 0.5471, 0.5361], ["O", 0.2177, 0.6328, 0.1292], ["Pr", 0.1198, 0.2972, 0.3215], ["O", 0.9975, 0.3925, 0.8307], ["O", 0.65, 0.6504, 0.0861], ["Zr", 0.1106, 0.9282, 0.3555], ["O", 0.3537, 0.3337, 0.2565], ["O", 0.1997, 0.0862, 0.3274], ["Pr", 0.0454, 0.5309, 0.5366], ["O", 0.7814, 0.5847, 0.2699], ["O", 0.0674, 0.98, 0.1812], ["Zr", 0.0775, 0.2765, 0.9678], ["O", 0.9822, 0.1711, 0.7851], ["O", 0.4399, 0.9992, 0.7969], ["O", 0.5035, 0.8055, 0.2347], ["Zr", 0.6029, 0.6282, 0.2613], ["Zr", 0.5006, 0.1928, 0.2653], ["Pr", 0.3622, 0.786, 0.8194], ["Zr", 0.5966, 0.938, 0.7106], ["O", 0.4266, 0.5764, 0.2334], ["O", 0.2693, 0.5761, 0.881], ["O", 0.451, 0.7265, 0.9976], ["O", 0.1712, 0.2386, 0.1216], ["O", 0.9878, 0.728, 0.2142], ["Pr", 0.6253, 0.621, 0.5945], ["O", 0.1692, 0.4631, 0.6847], ["O", 0.9898, 0.9363, 0.6689], ["O", 0.4153, 0.2356, 0.6854], ["Zr", 0.349, 0.1548, 0.8334], ["Pr", 0.807, 0.4069, 0.736], ["O", 0.6291, 0.7208, 0.411], ["Zr", 0.3569, 0.7564, 0.1455], ["Zr", 0.1095, 0.2887, 0.6838], ["Pr", 0.8551, 0.5863, 0.0777], ["O", 0.9446, 0.9658, 0.4065], ["Zr", 0.6015, 0.6141, 0.9072], ["Zr", 0.086, 0.0191, 0.8053], ["O", 0.1924, 0.2769, 0.5181], ["Pr", 0.848, 0.7565, 0.3849], ["O", 0.9268, 0.2079, 0.0322], ["O", 0.8242, 0.5486, 0.529], ["Zr", 0.2368, 0.0678, 0.1323], ["Zr", 0.5756, 0.258, 0.59], ["O", 0.9576, 0.9699, 0.9208], ["O", 0.4066, 0.0988, 0.1449], ["O", 0.2231, 0.3036, 0.8456], ["O", 0.491, 0.6304, 0.7653], ["Zr", 0.4124, 0.4543, 0.3783], ["Pr", 0.3789, 0.4609, 0.7333], ["O", 0.7499, 0.269, 0.5591], ["Zr", 0.8276, 0.1126, 0.9086], ["O", 0.1929, 0.0908, 0.9446], ["Pr", 0.8482, 0.7933, 0.803], ["O", 0.2349, 0.7938, 0.2986], ["Zr", 0.6055, 0.3285, 0.9774], ["Pr", 0.8398, 0.0619, 0.5793], ["O", 0.7625, 0.0091, 0.771], ["Pr", 0.3181, 0.448, 0.0662], ["Pr", 0.853, 0.0821, 0.2192], ["Pr", 0.5994, 0.9369, 0.3999], ["O", 0.7174, 0.2465, 0.8562], ["O", 0.9257, 0.2421, 0.3246], ["O", 0.9707, 0.3475, 0.5907], ["O", 0.202, 0.1166, 0.7026], ["Pr", 0.057, 0.8259, 0.0412], ["O", 0.0172, 0.4917, 0.3227], ["O", 0.2424, 0.5429, 0.3922], ["Zr", 0.1264, 0.6343, 0.282], ["O", 0.4786, 0.2835, 0.4428], ["O", 0.7514, 0.8884, 0.2555], ["O", 0.7396, 0.8731, 0.5804], ["O", 0.6254, 0.817, 0.847], ["Pr", 0.7994, 0.3985, 0.3869], ["O", 0.208, 0.918, 0.5144], ["O", 0.4916, 0.4705, 0.9451], ["O", 0.268, 0.8906, 0.0685], ["O", 0.7334, 0.0542, 0.0424], ["O", 0.8243, 0.7821, 0.0067], ["O", 0.6622, 0.1242, 0.3123], ["O", 0.6024, 0.0778, 0.5913], ["Zr", 0.1008, 0.5421, 0.8503], ["O", 0.4922, 0.8348, 0.6032], ["O", 0.9986, 0.6567, 0.9347], ["O", 0.5929, 0.4791, 0.3679], ["O", 0.2593, 0.7097, 0.6436], ["O", 0.5954, 0.4127, 0.6793]]}, "structure_after_r2scan": {"lattice_angstrom": [[11.272, 0.215, 0.123], [0.215, 11.197, 0.1], [0.123, 0.1, 11.301]], "sites_fractional": [["O", 0.163, 0.8523, 0.8092], ["Pr", 0.3605, 0.7395, 0.4673], ["Pr", 0.6443, 0.8698, 0.0684], ["O", 0.443, 0.2506, 0.9392], ["O", 0.0589, 0.7426, 0.4558], ["O", 0.5921, 0.2913, 0.1437], ["O", 0.0181, 0.6658, 0.7007], ["Pr", 0.3112, 0.1094, 0.517], ["O", 0.439, 0.0477, 0.3719], ["O", 0.7256, 0.4623, 0.9573], ["Zr", 0.1138, 0.8024, 0.631], ["O", 0.0858, 0.4486, 0.0218], ["O", 0.7437, 0.6126, 0.7808], ["O", 0.4401, 0.5494, 0.5342], ["O", 0.232, 0.6191, 0.1316], ["Pr", 0.1163, 0.2913, 0.3173], ["O", 0.9935, 0.3985, 0.8273], ["O", 0.6513, 0.6475, 0.0887], ["Zr", 0.1068, 0.9277, 0.3562], ["O", 0.3486, 0.3454, 0.2531], ["O", 0.1976, 0.0842, 0.3257], ["Pr", 0.0496, 0.5349, 0.5364], ["O", 0.7902, 0.581, 0.2702], ["O", 0.0627, 0.9822, 0.1834], ["Zr", 0.0631, 0.2782, 0.9673], ["O", 0.9829, 0.1772, 0.7925], ["O", 0.4387, 0.9989, 0.7973], ["O", 0.5048, 0.8141, 0.2302], ["Zr", 0.6097, 0.625, 0.2654], ["Zr", 0.4967, 0.1916, 0.2656], ["Pr", 0.3657, 0.7905, 0.8172], ["Zr", 0.5978, 0.9367, 0.7101], ["O", 0.427, 0.5999, 0.2636], ["O", 0.2661, 0.5718, 0.8815], ["O", 0.4562, 0.7301, 0.9954], ["O", 0.1711, 0.243, 0.115], ["O", 0.9929, 0.7232, 0.214], ["Pr", 0.6288, 0.6305, 0.6017], ["O", 0.1728, 0.461, 0.6824], ["O", 0.9943, 0.9431, 0.6701], ["O", 0.4133, 0.2415, 0.6848], ["Zr", 0.3476, 0.1587, 0.8347], ["Pr", 0.8054, 0.4039, 0.7328], ["O", 0.6279, 0.7186, 0.4115], ["Zr", 0.3629, 0.7524, 0.1463], ["Zr", 0.1076, 0.2919, 0.684], ["Pr", 0.8608, 0.5854, 0.0738], ["O", 0.937, 0.9682, 0.4053], ["Zr", 0.6031, 0.6121, 0.9121], ["Zr", 0.0884, 0.0199, 0.8065], ["O", 0.185, 0.2761, 0.5135], ["Pr", 0.8508, 0.7505, 0.3851], ["O", 0.9189, 0.2019, 0.0344], ["O", 0.827, 0.5582, 0.5299], ["Zr", 0.2354, 0.0646, 0.1306], ["Zr", 0.5744, 0.2612, 0.5861], ["O", 0.958, 0.9669, 0.9215], ["O", 0.4023, 0.1008, 0.1445], ["O", 0.2187, 0.3088, 0.8552], ["O", 0.495, 0.6325, 0.7682], ["Zr", 0.4111, 0.4564, 0.38], ["Pr", 0.3819, 0.4704, 0.7288], ["O", 0.7511, 0.2656, 0.5578], ["Zr", 0.8242, 0.1082, 0.9073], ["O", 0.191, 0.0893, 0.944], ["Pr", 0.852, 0.7919, 0.8055], ["O", 0.2333, 0.7918, 0.2957], ["Zr", 0.6053, 0.3254, 0.9763], ["Pr", 0.8372, 0.0593, 0.575], ["O", 0.7634, 0.0042, 0.7709], ["Pr", 0.3051, 0.4216, 0.0485], ["Pr", 0.8481, 0.0806, 0.2167], ["Pr", 0.6026, 0.935, 0.4009], ["O", 0.7158, 0.2449, 0.8477], ["O", 0.9229, 0.2406, 0.3191], ["O", 0.9676, 0.351, 0.5908], ["O", 0.2043, 0.1206, 0.7052], ["Pr", 0.0599, 0.8262, 0.0425], ["O", 0.0259, 0.4895, 0.3288], ["O", 0.2416, 0.5514, 0.4098], ["Zr", 0.1346, 0.6294, 0.2799], ["O", 0.4698, 0.2795, 0.4424], ["O", 0.7519, 0.885, 0.2541], ["O", 0.7405, 0.8662, 0.5779], ["O", 0.6285, 0.8163, 0.847], ["Pr", 0.8083, 0.4007, 0.3931], ["O", 0.2098, 0.9181, 0.5119], ["O", 0.4917, 0.4718, 0.9478], ["O", 0.2662, 0.8876, 0.0672], ["O", 0.7247, 0.0578, 0.0406], ["O", 0.8241, 0.7826, 0.0106], ["O", 0.6603, 0.1222, 0.3154], ["O", 0.6051, 0.0785, 0.5895], ["Zr", 0.0988, 0.5444, 0.8468], ["O", 0.4944, 0.836, 0.6049], ["O", 0.0001, 0.667, 0.9308], ["O", 0.5979, 0.4641, 0.3561], ["O", 0.2662, 0.7075, 0.6448], ["O", 0.5955, 0.4145, 0.6759]]}, "run_times": ["r²SCAN and HSE06 on the channel's crystal in our DFT code (4 atoms): 11 s on 16 vCPUs (Intel Xeon).", "melt, quench and vibrations of the glass with PET-MAD, 6 runs (99 atoms): 1,091 to 2,233 s each on 4 vCPUs (AMD EPYC, Intel Xeon).", "r²SCAN relaxation of the glass in our DFT code, 6 runs (99 atoms): 152 to 2,165 s each on 16 vCPUs (AMD EPYC, Intel Xeon).", "levels of the glass in our DFT code, once with HSE06 and twice with dielectric-dependent PBE0, 6 runs (99 atoms): 219 to 411 s each on 16 vCPUs (AMD EPYC, Intel Xeon).", "melt and quench of the insulator on the channel with PET-MAD, 10 runs (276 atoms): 781 to 1,688 s each on 16 vCPUs (AMD EPYC, Intel Xeon).", "r²SCAN relaxation of the stack in our DFT code, 10 runs (366 atoms): 425 to 1,425 s each on 16 vCPUs (Intel Xeon)."]}